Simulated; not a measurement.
{"formula": "Y2PtS", "space_group": "Cmcm", "property": "surface energy and work function", "of": {"face": "(0 2 1)", "termination": "YS, with Pt at 0.85 Å beneath it as cut"}, "method": {"name": "r²SCAN on a slab", "program": "dft", "known_error": "In our r²SCAN tests, work functions were 0.2 eV too low on average and up to 0.7 (37 faces of 16 crystals), and five elements' mean surface energies within 21% of measurement; compounds' are untested."}, "notes": ["The surface stress is rough: in our test on one face of a metal, it went from 0.8 to 1.9 N/m with the mesh and the thickness.", "The cut breaks 13.1 Y–S (2.81 to 2.83 Å), 8.7 Y–Pt (2.83 Å), 2.2 Pt–Pt (3.00 Å) and 2.2 Y–Y (3.63 Å) bonds per nm², for the two new faces together.", "The slab is bare and stoichiometric. A learned potential (PET-OMat) chose its cut and starting positions, from which r²SCAN relaxed it. A reconstruction may have been missed, and no other thickness was tried.", "The values leave out spin–orbit coupling."], "values": {"surface_energy_J_per_m2": 1.37, "work_function_eV": 3.47, "tensile_surface_stress_averaged_over_directions_N_per_m": 0.7, "outer_atoms_move_out_from_slab_middle_A": {"S": -0.08, "Y": -0.05}}, "structure": {"cell": {"a": 3.834, "b": 22.429, "c": 4.091}, "sites": [["Y", "4c", 0, 0.0669, 0.25], ["Y", "4c", 0, 0.317, 0.25], ["Pt", "4c", 0, 0.4511, 0.25], ["S", "4c", 0, 0.1929, 0.25]], "relaxed_in": "r²SCAN", "starting_structure": "a calculated one from the Alexandria database", "slab": {"atoms": 24, "thickness_A": 11.5, "surface_cell": {"a": 3.83, "b": 12.09, "gamma": 99.1}}}, "ground_state": {"method": "r²SCAN", "program": "dft", "energy_above_hull_meV_per_atom": 4, "magnetic_order": "none"}, "notes_on_the_results": {"notes": ["Another cut of this face gives 1.48 J/m²."]}, "run_times": {"this_property": ["The learned potential PET-OMat, first guess at the structure, which DFT may not use (8 atoms): 6 s on 4 vCPUs (AMD EPYC).", "The learned potential PET-OMat, screening and relaxations of candidate slabs, 3 runs (at most 112 atoms): from 19 s (1 face) to 2.0 min (14 faces) on 16 vCPUs, summing to 2.9 min.", "r²SCAN relaxation in a fixed cell, 4 runs (cell with vacuum): from 8 s (8 atoms, 90 k-points, 5 steps) to 59 s (24 atoms, 30 k-points, 6 steps) on 16 vCPUs, summing to 2.5 min.", "r²SCAN single point (8 atoms, 210 k-points, cell with vacuum): 33 s on 4 vCPUs (Intel Xeon).", "r²SCAN single point, 6 runs: from 16 s (8 atoms, 1,200 k-points) to 45 s (24 atoms, 75 k-points, cell with vacuum) on 16 vCPUs (AMD EPYC), summing to 2.8 min.", "Together these used 2.2 vCPU-hours.", "These runs were for 4 cuts of its faces together."]}}